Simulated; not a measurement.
{"formula": "LiBaPuO5", "space_group": "C2/c", "property": "magnetic ground state among collinear orders", "method": {"name": "r²SCAN+U (U = 1 eV on Pu)", "program": "dft", "known_error": "Our tests don't give its error for the magnetic order of a compound of Np or Pu, and it can choose the wrong order, or give one to a crystal that really has none."}, "notes": ["The moments are spins alone, and a site's is that within a sphere whose radius is about 0.4 of its atom's shortest bond.", "A label such as O2 counts that element's sites, in the structure's order.", "The values with spin–orbit coupling rest on a further run, with no atom moved and the spins started along c. All the others leave it out. A small change in an actinide's spin doesn't show that the coupling matters little.", "The moments on plutonium are the spins alone, without the orbital moment, which opposes the spin and is usually as large or larger. The real moments on plutonium, and their order, may be quite different, or they may vanish.", "With spin–orbit coupling a gap in r²SCAN+U is usually too narrow, so it needn't be nearer the real one than the gap without."], "caution": "Some of these results are doubtful; see the notes after them.", "values": {"magnetic_order": "antiferromagnetic", "kind_of_order_is_decided_in_this_method": true, "net_moment_μB_per_formula_unit": 0.0, "site_moments_μB": {"Pu": [1.15, -1.15], "O2": [0.07, -0.07], "O3": [0.07, -0.07]}, "with_spin_orbit": {"sizes_of_spin_moments_μB": {"Pu": 1.04}}, "without_it_on_the_same_k_points": {"sizes_of_spin_moments_μB": {"Pu": 1.15}}, "list_of_orders": [{"order": "spins opposed in all of the Pu–Pu pairs at 4.02 Å and all at 6.01 Å", "energy_meV_per_magnetic_atom": -6.0}, {"order": "the ground state's order (spins opposed in all of the Pu–Pu pairs at 4.02 Å and none at 6.01 Å)", "energy_meV_per_magnetic_atom": -5.9}, {"order": "spins opposed in all of the Pu–Pu pairs at 4.02 Å and half at 6.01 Å", "energy_meV_per_magnetic_atom": -5.8}, {"order": "spins opposed in half of the Pu–Pu pairs at 4.02 Å and all at 6.01 Å", "energy_meV_per_magnetic_atom": -2.9}, {"order": "parallel spins", "energy_meV_per_magnetic_atom": 0}]}, "structure": {"cell": {"a": 7.125, "b": 9.687, "c": 8.046, "beta": 113.52}, "sites": [["Li", "4e", 0, 0.3031, 0.25], ["Ba", "4e", 0, 0.6681, 0.25], ["Pu", "4a", 0, 0, 0], ["O", "4e", 0, 0.9346, 0.25], ["O", "8f", 0.0864, 0.1882, 0.0864], ["O", "8f", 0.2184, 0.4442, 0.4137]], "relaxed_in": "r²SCAN+U (U = 1 eV on Pu)", "starting_structure": "a calculated one from the Alexandria database"}, "ground_state": {"method": "r²SCAN+U", "program": "dft", "energy_above_hull_meV_per_atom": 46}, "notes_on_the_results": {"notes": ["By their coarse meshes of k-points, the list's energies can be several meV off.", "Spins are opposed in all of the Pu–Pu pairs at 4.02 Å. The spins form alternating (001) layers, 3.7 Å apart. The pairs that O bridges at over 140° are Pu–O–Pu at 4.02 Å (145°), all opposed.", "This is the lowest state found from nine collinear starts. The list's distances and energies, per Pu, are from rougher runs with fewer k-points, on the structure relaxed from parallel spins. With the full k-points, and relaxed only where that promised a gain, this state lies 5.9 meV per Pu below parallel spins. Relaxing this order promised next to no gain, so its structure is the one to which the parallel start relaxed. The order that is lowest in the list has no final run to set against this one, so the pattern of the opposed spins is in doubt. The list leaves out further states, from −2.8 up.", "The electrons with a U may settle in several states, and this is the lowest that a search found in this cell."]}}